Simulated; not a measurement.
{"fragment": "Si3H8", "formula": "Si3H8", "face": "CsCl-type RuSi(110)", "about": "Part of a network of reactions for the thermal atomic layer deposition of RuSi on itself. The slab was cut from the crystal at rev-vdW-DF2's lattice (a = 2.931 Å), and is 6.3 Å thick, with its lowest 50% of atoms held and Ru and Si outermost. In rev-vdW-DF2 it had the lowest surface energy of 8 endings of 5 low-index faces that aren't polar, each in its smallest cell, at chemical potentials midway between those of the film's equilibria with its two neighbouring solids. In rev-vdW-DF2's tests of this slab with Cl, CO and an adatom, a finer k-mesh than the energies' moved an energy of adsorption by up to 0.03 eV (1.5%), a wider cell (where the site was the same) by 0.02 eV (1.1%), and more held layers by 0.04 eV (2.2%), where the percentages are of those energies' mean size. The film is taken to be this form of the crystal, though it may grow in another, or be amorphous.", "method": "Plane-wave PAW DFT. rev-vdW-DF2 made the structures and vibrations, from starts that learned potentials proposed, and r²SCAN+rVV10, optB88-vdW and RPBE are single points on those structures. optB88-vdW is close kin to rev-vdW-DF2, so their agreement shows little, and RPBE has no dispersion, so it binds large fragments too weakly. A star marks what is adsorbed. Each fragment is alone in its cell on a clean face, where a film that grows is crowded and rough. Energies are electronic, with no zero-point energy unless they say so. The slab is Ru32Si32, with its lowest 32 atoms held, in a cell of 0.97 nm² by 25 Å, with a dipole correction. Its k-mesh is 2×2 shifted for structures and 3×3 for energies, which are extrapolated from a Gaussian smearing of 0.2 eV. Each energy had a search for lower electronic states. rev-vdW-DF2's also tested for a magnet, and the other methods have spin only where it found one. Free molecules and solids were relaxed in rev-vdW-DF2 too, in cells and meshes of their own, and each method has one cutoff for them and the slab. Atoms count as bonded within 1.22 times the sum of their covalent radii plus 0.1 Å, and hollows of different stacking aren't told apart. Wavenumbers are with the slab held still, so by the reduced mass the stretch of a bond to one of its atoms is too low, by up to about half where that atom is much the lighter.", "search": "The learned potential PET-MAD relaxed 112 starts, which were made by bringing the free molecule down onto the face, and as that could put its centre on the slab, 48 more that were docked. It then tried 64 changes to the lowest. Another learned potential relaxed 144 more starts. DFT relaxed 3 of the proposed structures. Its state came from none of those searches' starts, but from a second search or a saddle's descent.", "known_errors": ["Against 9 binding energies of H, O and small molecules on Ru, Rh and Ir, derived from measurements, the mean absolute error was 0.33 eV (29% of the mean size) in rev-vdW-DF2, 0.49 (43%) in r²SCAN+rVV10, 0.33 (29%) in optB88-vdW and 0.29 (25%) in RPBE. In rev-vdW-DF2, all of them were too strong. RPBE's error is mostly that of NH₃ and two alkanes, which it binds too weakly or not at all. In rev-vdW-DF2, 7 differences between them of over 0.2 eV (0.61 on average) were 25% off, and 100% had the right sign. So rev-vdW-DF2 missed our pass mark (0.2 eV and 25%, with differences under 50% off and 85% right in sign). Trends between faces are barely tested. No measured case had a halogen, a precursor or a large ligand, or was on Mo or a compound.", "A random 75 early fragments were searched again, about three times as hard and from another seed. In rev-vdW-DF2 that found a state over 0.1 eV lower (3% of a mean formation energy) in 6 of them, by at most 0.8 eV. The larger ones among them had had about 50 to 65 starts on PET-MAD, where later ones have 112."], "first_starts_that_became_something_else_on_PET-MAD": {"SiH3SiH2SiH2* + H*": 22, "SiH3SiHSiH2* + 2 H*": 19, "SiH3SiHSiH3* + H*": 14, "SiH3SiSiH3* + 2 H*": 12, "others": 15}, "in_rev-vdW-DF2": {"bonded": "Si to 2 Ru (×3); H to 1 Ru (×2)", "bonds_to_the_slab_Å": {"Si1–Ru(s)": [2.41, 2.59], "H4–Ru(s)": [1.74], "Si5–Ru(s)": [2.43, 2.45], "Si8–Ru(s)": [2.44, 2.54], "H9–Ru(s)": [1.74]}, "own_bonds_Å": {"Si1–H2": 1.5, "Si1–H3": 1.5, "Si1–H4": 1.69, "Si1–Si5": 2.85, "Si5–H6": 1.5, "Si5–H7": 1.5, "Si5–Si8": 2.87, "Si8–H9": 1.7, "Si8–H10": 1.5, "Si8–H11": 1.5}, "bader_charge_e": 0.55, "bader_charges_e": {"Si1": 1.88, "Si5": 1.57, "Si8": 1.85}, "work_function_eV": {"clean": 5.14, "with_it": 5.05}, "d_band_centre_of_the_bonded_atoms_when_clean_eV": -1.33, "largest_move_of_a_slab_atom_Å": 0.23, "wavenumbers_cm-1": "71 93 104 171 211 269 293 303 321 346 355 508 514 523 572 639 642 656 680 682 923 928 949 1185 1219 1543 1551 2085 2090 2108 2112 2115 2117", "poses_and_their_eV_above_it_on_the_structures_mesh": [["Si to 2 Ru (×3); H to 1 Ru (×2)", 0.0], ["Si to 2 Ru and 1 Si (×2); H to 1 Ru (×4)", 0.81], ["Si to 2 Ru (×2); H to 1 Ru (×2)", 0.89]]}, "run_times": ["a search for a fragment's poses with the learned potential PET-MAD (75 atoms): 944 s on 16 vCPUs (AMD EPYC).", "relaxations with a learned potential, and not DFT (75 atoms): 31 s on one shared H100.", "rev-vdW-DF2 relaxation of a slab, 4 runs (64 to 75 atoms): 22 to 162 s each on 16 vCPUs (AMD EPYC).", "rev-vdW-DF2 single point on a slab, with a search for lower electronic states, 3 runs (64 to 75 atoms): 13 to 218 s each on 16 vCPUs (AMD EPYC).", "r²SCAN+rVV10 single point on a slab, with a search for lower electronic states, 2 runs (64 to 75 atoms): 79 to 121 s each on 16 vCPUs (AMD EPYC).", "optB88-vdW single point on a slab, with a search for lower electronic states, 2 runs (64 to 75 atoms): 22 to 41 s each on 16 vCPUs (AMD EPYC).", "RPBE single point on a slab, with a search for lower electronic states, 2 runs (64 to 75 atoms): 19 to 27 s each on 16 vCPUs (AMD EPYC).", "rev-vdW-DF2 force constants of an adsorbate by finite differences in the DFT code, 2 runs (75 atoms): 298 to 428 s each on 16 vCPUs (AMD EPYC)."]}